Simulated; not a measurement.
{"formula": "CaFeNiP2", "space_group": "I-4m2", "property": "plasma frequency and Fermi velocity", "method": {"name": "r²SCAN", "program": "The DFT code and BoltzTraP2 26.3.1", "known_error": "In our tests on 28 metals, its plasma frequencies missed the measured ones by 13% in the median and were mostly too high, most of all in the magnets Fe and FeSn, at 1.7 and 2.6 times the measured."}, "notes": ["BoltzTraP2 interpolated the bands from 620 irreducible k-points. The sums over the Fermi surface are at 300 K, without spin–orbit coupling, averaged over magnetic domains. The plasma frequency is Drude's, unscreened. All electrons are taken to have one mean free path λ, which isn't calculated. Correlations that make electrons heavier are left out.", "These are the figures of the magnetic order that is given, and can change much with that order.", "The remaining notes are on the crystal's structure and ground state.", "r²SCAN puts the magnetic metals Cr, Fe and Co too low in energy beside many of their compounds, so one that has been made can seem unstable, most of all where that element is among its competing phases.", "r²SCAN can give a metal moments that are too large, or that the real one lacks, and can choose the wrong order."], "structure": {"cell": {"a": 3.878, "c": 9.858}, "sites": [["Ca", "2a", 0, 0, 0], ["Fe", "2c", 0, 0.5, 0.25], ["Ni", "2d", 0, 0.5, 0.75], ["P", "4e", 0, 0, 0.3668]], "relaxed_in": "r²SCAN", "starting_structure": "a calculated one from the Open Quantum Materials Database"}, "values": {"plasma_frequency_eV": 1.95, "rms_fermi_velocity_1e5_m_per_s": 2.54, "resistivity_times_mean_free_path_1e-16_ohm_m2": 36.0, "lowest_plasma_frequency_eV": 1.92, "highest_plasma_frequency_eV": 2.02, "resistivity_times_mean_free_path_along_best_axis_1e-16_ohm_m2": 35.7, "resistivity_times_mean_free_path_along_worst_axis_1e-16_ohm_m2": 36.1}, "ground_state": {"method": "r²SCAN", "program": "dft", "energy_above_hull_meV_per_atom": 3, "magnetic_order": "antiferromagnetic"}, "notes_on_the_results": {"notes": ["The plasma frequency is 1.92 eV in the ab plane and 2.02 along c, with a root mean square of 1.95. On their own k-mesh, these sums have 0.34 states per eV and atom at the Fermi level.", "The resistivity times λ is 36.1 × 10⁻¹⁶ Ω m² in the ab plane and 35.7 along c, with a harmonic mean of 36.0."]}, "run_times": {"this_property": ["r²SCAN single point with band energies, 5 runs (10 atoms, 640 k-points, spin-polarised): from 24 s (bands at 100 k-points) to 50 s (bands at 620 k-points) on 16 vCPUs (AMD EPYC), summing to 3.5 min.", "BoltzTraP2, band interpolation and Boltzmann transport, 3 runs (10 atoms, 8 bands): from 3 s (100 irreducible k-points) to 4 s (620 irreducible k-points) on 4 vCPUs (Intel Xeon), summing to 10 s.", "Together these used 56 vCPU-minutes."]}}